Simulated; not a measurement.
{"formula": "TaSe2", "space_group": "P-6m2", "property": "magnetic ground state among collinear orders", "method": {"name": "r²SCAN+rVV10", "program": "dft", "known_error": "On metals with no moment on V to Ni or in an f shell in our tests, it told rightly whether a magnet has a net moment or is an antiferromagnet in 4 of 7, gave moments to 7 of 18 that have no magnetic order, and made weak magnets' moments several times too large. Its competing phases and elements may have used one too. Put on one zero, their energies agreed within 0.13 meV per atom in nine of ten, but about one magnetic run in fifty ended in another state."}, "notes": ["The moments are spins alone, and a site's is that within a sphere whose radius is about 0.4 of its atom's shortest bond.", "A label such as Ta1 counts that element's sites, in the structure's order.", "The values with spin–orbit coupling rest on a further run, with no atom moved and the spins started along c. All the others leave it out.", "The magnetic orders were compared without spin–orbit coupling, which is strong on Ta, and can change which is lowest."], "caution": "Some of these results are doubtful; see the notes after them.", "values": {"magnetic_order": "ferromagnetic", "kind_of_order_is_decided_in_this_method": false, "net_moment_μB_per_formula_unit": 0.78, "magnetisation_T": 0.14, "site_moments_μB": {"Ta1": 0.39, "Ta2": 0.4, "Ta3": 0.39}, "spin_polarisation_at_fermi_level_percent": -38, "with_spin_orbit": {"sizes_of_spin_moments_μB": {"Ta": 0.27}, "net_spin_moment_μB_per_formula_unit": 0.53}, "without_it_on_the_same_k_points": {"sizes_of_spin_moments_μB": {"Ta": 0.41}, "net_spin_moment_μB_per_formula_unit": 0.8}, "list_of_orders": [{"order": "parallel spins", "energy_meV_per_magnetic_atom": 0}, {"order": "spins opposed in all of the Ta1–Ta3 pairs at 6.44 Å and none of the Ta2–Ta3 pairs at 6.79 Å", "energy_meV_per_magnetic_atom": 1.3}, {"order": "spins opposed in half of the Ta1–Ta3 pairs at 6.44 Å and half of the Ta2–Ta3 pairs at 6.79 Å", "energy_meV_per_magnetic_atom": 1.4}]}, "structure": {"cell": {"a": 3.455, "c": 25.866}, "sites": [["Ta", "1a", 0, 0, 0], ["Ta", "1d", "1/3", "2/3", 0.5], ["Ta", "2g", 0, 0, 0.2491], ["Se", "2g", 0, 0, 0.4356], ["Se", "2h", "1/3", "2/3", 0.0644], ["Se", "2i", "2/3", "1/3", 0.1849], ["Se", "2i", "2/3", "1/3", 0.3136]], "relaxed_in": "r²SCAN+rVV10", "starting_structure": "a calculated one from the Materials Project"}, "ground_state": {"method": "r²SCAN+rVV10", "program": "dft", "energy_above_hull_meV_per_atom": 0}, "notes_on_the_results": {"notes": ["By their coarse meshes of k-points, the list's energies can be several meV off.", "The polarisation is averaged over about 0.1 eV, and is negative since it favours the minority spin.", "The magnetic order is undecided, since the lowest states are too close to rank with confidence. One of them has a net moment of 0.4 μB per formula unit, and the values are for another. DFT often gives a metal weak moments that the real one lacks, so this one's may not be real.", "This is the lowest state found from ten collinear starts. The list's distances and energies, per Ta, are from rougher runs with fewer k-points, on the structure relaxed from parallel spins. With the two compared states relaxed and with the full k-points, the best other state lies 1.6 meV per Ta higher. The list leaves out further states, from +1.4 up.", "It isn't a half-metal: the minority spin has a gap of 0.20 eV, but the Fermi level lies 0.22 eV above it.", "Spin–orbit coupling takes the ground state's density of states at the Fermi level from 0.45 to 0.61 per eV per atom. So large a change may come from a sharp peak, and is then unreliable."]}}